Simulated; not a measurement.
{"formula": "NiP2TeO8", "space_group": "P2_1/m", "property": "effective masses", "method": {"name": "r²SCAN+U without spin–orbit coupling or phonons, as the bare bands' conductivity masses, averaged over each edge's carriers at 300 K", "program": "The DFT code and BoltzTraP2 26.3.1"}, "notes": ["A carrier's mass is the harmonic mean over directions.", "The distance to the next band is the least at one k-point, among the states within 0.1 eV of the edge.", "The masses are averaged over magnetic domains.", "The moments are held in their order, which a real crystal may have lost at 300 K. Another order, even of nearly the same energy, can halve or double a heavy mass.", "Values are capped at 50 mₑ. A heavier mass is only rough, and the interpolation's noise can make it far too light.", "These masses can depend strongly on the U, and with the same U two codes differed by a quarter in one of our tests. Real carriers in such a crystal may hop as small polarons, which are left out.", "The remaining notes are on the crystal's structure and ground state.", "In our tests on oxides of divalent Mn or Ni, the gap in r²SCAN with a U was mostly too narrow, by up to 1.8 eV.", "r²SCAN+U can choose the wrong magnetic order, or give one to a crystal that really has none."], "caution": "Some of these results are doubtful; see the notes after them.", "values": {"electron_mass_mₑ": 40, "electron_masses_by_direction_mₑ": {"along b": 16, "normal to the bc plane": "over 50", "along c": "over 50"}, "electron_density_of_states_mass_mₑ": 22, "effective_density_of_conduction_states_at_300_K_per_cm3": 2.6e+21, "distance_to_the_next_conduction_band_of_its_spin_eV": 0.0, "hole_mass_mₑ": 6.8, "hole_masses_by_direction_mₑ": {"at 8° from [101]": 3.6, "along b": 8.7, "at 26° from a": 20}, "hole_density_of_states_mass_mₑ": 9.7, "effective_density_of_valence_states_at_300_K_per_cm3": 7.6e+20, "distance_to_the_next_valence_band_of_its_spin_eV": 0.0}, "structure": {"cell": {"a": 4.78, "b": 6.36, "c": 9.7, "beta": 99.82}, "sites": [["Ni", "2e", 0.155, 0.25, 0.2175], ["P", "2e", 0.7419, 0.25, 0.4068], ["P", "2e", 0.8329, 0.25, 0.8921], ["Te", "2e", 0.2864, 0.25, 0.6808], ["O", "2e", 0.1446, 0.25, 0.8519], ["O", "2e", 0.4232, 0.25, 0.3981], ["O", "2e", 0.8715, 0.25, 0.5628], ["O", "2e", 0.8782, 0.25, 0.0478], ["O", "4f", 0.1449, 0.5661, 0.6731], ["O", "4f", 0.3308, 0.5575, 0.1779]], "relaxed_in": "r²SCAN+U (U = 2.4 eV on Ni)", "starting_structure": "a calculated one from the Materials Project"}, "ground_state": {"method": "r²SCAN+U", "program": "dft", "energy_above_hull_meV_per_atom": 48, "magnetic_order": "antiferromagnetic"}, "notes_on_the_results": {"notes": ["Electrons: 16.2 mₑ along b, 110 normal to the bc plane and 280 along c, with a harmonic mean of 40.5. Their density-of-states mass, with all bands and valleys, is 21.8 mₑ. At the edge's own wavevector, the next band of its spin lies 0.02 eV higher. Among the states within 0.1 eV of the edge, that vertical distance falls to zero.", "The magnetic cell is twice as large as the crystal's primitive cell. That folds the bands, so the next band can be the same one, brought from another wavevector.", "The remaining notes are on the crystal's structure and ground state.", "The crystal's relaxation moved far from the starting structure."], "on_the_method": {"known_error": "We have no test on magnets or on bands as narrow as its electrons' and holes', whose masses depend strongly on the functional and the U, and whose real carriers often hop as small polarons."}}, "run_times": {"this_property": ["r²SCAN+U single point with band energies, 10 runs (48 atoms, 72 k-points, spin-polarised): from 68 s (bands at 2 k-points) to 3.9 min (bands at 160 k-points) on 16 vCPUs (AMD EPYC), summing to 27 min.", "BoltzTraP2, band interpolation and Boltzmann transport (48 atoms, 28 bands, 566 irreducible k-points): 18 s on 4 vCPUs (AMD EPYC).", "Together these used 7.2 vCPU-hours."]}}